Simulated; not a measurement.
{"formula": "Sc2Ti4Al3N3", "space_group": "C2/c", "property": "relaxed structure and formation energy", "method": {"name": "r²SCAN", "program": "dft", "known_error": "On compounds other than oxides and halides in our tests, it missed measured formation enthalpies by 0.06 eV per atom and volumes by 1.6% on average. Its competing phases and elements may have used any of our builds. Put on one zero, their energies agreed within 0.13 meV per atom in nine of ten, but about one magnetic run in fifty ended in another state."}, "notes": ["A learned potential took the relaxation's first steps, and DFT finished it. No distortion of lower symmetry was looked for, except any that an order of spins or orbitals brings, so the crystal may be unstable against one.", "The hull is built from a list of measured and predicted phases of these elements, in the same method. Most of those were relaxed by a learned potential and then loosely by DFT, which in a few left the potential's cell as it was.", "In our tests the cohesive energies of 22 transition metals missed by 0.4 eV per atom on average, and a compound carries its elements' errors in proportion.", "The states at the Fermi level are averaged over about 0.1 eV.", "A label such as Ti1 counts that element's sites, in the structure's order.", "The formation energy is relative to hcp Sc (ferromagnetic in r²SCAN, unlike the real metal; the moments lower that metal by about 40 meV per Sc atom), ω-Ti (lower in r²SCAN than its usual form), fcc Al and N₂ molecules.", "Our list of phases has no other structure of this formula, so none was compared."], "values": {"formation_energy_eV_per_atom": -1.302, "energy_above_hull_meV_per_atom": 9, "cohesive_energy_eV_per_atom": 5.63, "band_gap_eV": 0.0, "states_at_fermi_level_per_eV_per_atom": 0.41, "unenhanced_sommerfeld_coefficient_mJ_per_K2_per_mol_of_atoms": 0.96, "density_g_per_cm3": 4.0, "volume_Å3_per_atom": 13.99, "magnetic_order": "none", "dimensions_of_bonding": 3, "is_polar": false, "nearest_neighbours_Å": {"Ti–N": 2.05, "Sc–N": 2.24, "Al–Al": 2.69}, "neighbours": {"Sc": "3 N (2 at 2.24 and 1 at 2.27 Å), 8 Ti at 3.00 to 3.14 Å, 6 Al at 3.19 to 3.52 Å and 1 Sc at 3.24 Å", "Ti1 and Ti2": "3 N at 2.05 to 2.09 Å, 5 Ti at 2.77 to 3.12 Å, 3 Al at 2.79 to 2.81 Å and 4 Sc at 3.00 to 3.14 Å", "Al1 and Al2": "4 Al at 2.69 Å, 4 Ti at 2.79 to 2.81 Å and 4 Sc at 3.19 to 3.52 Å", "N1 and N2": "4 Ti at 2.05 to 2.09 Å and 2 Sc at 2.24 to 2.27 Å [NTi₄Sc₂ octahedron, angles 83 to 97°]"}, "lowest_mixture_of_other_formulas": [{"formula": "Ti2AlN", "space_group": "P6_3/mmc", "share_of_atoms": 0.667, "formation_energy_eV_per_atom": -1.288, "structure_is_from": "the Materials Project"}, {"formula": "Sc3AlN", "space_group": "Pm-3m", "share_of_atoms": 0.139, "formation_energy_eV_per_atom": -1.197, "structure_is_by_analogy": true}, {"formula": "ScN", "space_group": "Fm-3m", "share_of_atoms": 0.111, "formation_energy_eV_per_atom": -2.18, "structure_is_from": "the Materials Project"}, {"formula": "ScAl2", "space_group": "Fd-3m", "share_of_atoms": 0.083, "formation_energy_eV_per_atom": -0.53, "structure_is_from": "the Materials Project"}], "energy_above_that_mixture_meV_per_atom": 9}, "structure": {"cell": {"a": 9.271, "b": 5.35, "c": 13.896, "beta": 103.02}, "sites": [["Sc", "8f", 0.0463, 0.0806, 0.8986], ["Ti", "8f", 0.1092, 0.4108, 0.0775], ["Ti", "8f", 0.2269, 0.4192, 0.4225], ["Al", "4e", 0, 0.4471, 0.25], ["Al", "8f", 0.2347, 0.1505, 0.2505], ["N", "4c", 0.25, 0.25, 0], ["N", "8f", 0.0836, 0.251, 0.5]], "relaxed_in": "r²SCAN", "before_relaxation": {"source": "a calculated one from the Open Quantum Materials Database", "space_group": "C2/c", "cell": {"a": 9.302, "b": 5.369, "c": 13.87, "beta": 103.03}, "sites": [["Sc", "8f", 0.0466, 0.0808, 0.8982], ["Ti", "8f", 0.1092, 0.4117, 0.0779], ["Ti", "8f", 0.2265, 0.419, 0.4222], ["Al", "4e", 0, 0.4525, 0.25], ["Al", "8f", 0.2325, 0.1491, 0.2505], ["N", "4c", 0.25, 0.25, 0], ["N", "8f", 0.0832, 0.2494, 0.5]]}}, "notes_on_the_results": {"notes": ["Through its 3 N, Sc shares edges with 1 Sc and 2 Ti, and corners with 1 Sc (Sc–N–Sc 180°) and 8 Ti. Through its 3 N, each Ti shares edges with 1 Sc and 2 Ti, and corners with 4 Sc and 5 Ti (Ti–N–Ti 95 to 180°). That count leaves out Al.", "No lower state came from starting with parallel or opposed spins."]}, "run_times": {"relaxation_and_ground_state": ["The learned potential PET-MAD, first guess at the structure, which DFT may not use (24 atoms): 11 s on 4 vCPUs (AMD EPYC).", "r²SCAN single point, 13 runs: from 7 s (24 atoms, 120 k-points, light settings) to 31 s (48 atoms, 60 k-points, spin-polarised, light settings) on 16 vCPUs (AMD EPYC), summing to 3.9 min.", "r²SCAN relaxation (24 atoms, 120 k-points, 5 steps): 17 s on 16 vCPUs (AMD EPYC).", "r²SCAN single point with band energies (24 atoms, 144 k-points, bands at 164 k-points): 34 s on 16 vCPUs (AMD EPYC).", "Together these used 77 vCPU-minutes."]}}